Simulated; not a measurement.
{"material": "amorphous Al₅₂B₃₅P₁₃ oxide", "family": "silicate glasses and oxynitrides", "design": {"base": "Al", "second": "B", "second_percent": 35, "third": "P", "third_percent": 13, "fourth": null, "fourth_percent": 0, "nitrogen": 0}, "nominal_atomic_percent": {"Al": 19.77, "B": 13.31, "O": 61.98, "P": 4.94}, "method": "One cell of this glass, which learned potentials quenched from the melt and DFT then relaxed. One cell's values scatter about the glass's. Springs kept the hot anions from pairing. So fast a quench leaves more disorder than a real glass has, and the composition may really crystallise or unmix. VASP then calculated the cells in r²SCAN+rVV10 at one k-point, without spin. A cell counts as relaxed if no force is over 0.15 eV/Å. A learned potential proposes how the ions follow a strain or a field, and directions in which it slides are pinned. That can leave one cell's modulus a fifth too high. The moduli are Voigt's averages, an upper bound. Neighbours are counted within 1.32 times the cation's usual distance to its three nearest anions, and their means are over the cations. The mean bond length averages each kind of bond's median. The formation energy is from the elements' crystals and molecules, whose runs had their own cutoff and k-meshes, with no correction. The electrons' responses are plain r²SCAN's. The spectrum is of independent electrons on a finer mesh, with the empty bands raised by HSE06's shift. Tauc's line is fitted where α is 30,000 to 200,000 per cm, and no gap is given where it ends well below the cells' lowest transitions. The index is at 633 nm, from ε∞ in a finite field, with that spectrum's dispersion.", "check_against_measurements": {"summary": "Against measurements on dense films and bulk glasses of oxides and oxynitrides, this method's mean error, and its root-mean-square error in a change, were: density 1% low and 5% (45 cases); Young's modulus 18% low and 21% (29 cases); index 1% high and 3% (34 cases); dielectric constant κ 3% low and 37% (76 cases); Tauc gap 13% low and 23% (31 cases, and 1 with no value). Over amorphous materials of all sorts, they were 1% high and 2% for 50 bond lengths, and 1% high and 13% for 53 coordination numbers. No formation energy or thermal conductivity was compared.", "properties": {"density": {"bar": "met", "least_change_taken_as_resolved": "12%"}, "Young's modulus": {"bar": "missed, with an error in a change of 21% (23% among films), against a bar of 11% and 64% for predicting no change", "least_change_taken_as_resolved": "26%"}, "refractive index": {"bar": "missed, with an error in a change of 4.1% among films, against a bar of 3.5% and 19% for predicting no change", "least_change_taken_as_resolved": "7%"}, "dielectric constant κ": {"bar": "missed, with an error in a change of 37% (45% among films), against a bar of 15% and 90% for predicting no change", "least_change_taken_as_resolved": "45%"}, "Tauc gap": {"bar": "missed, with an error in a change of 23%, against a bar of 9% and 39% for predicting no change", "least_change_taken_as_resolved": "26%"}, "mean bond length": {"bar": "missed, with an error in a change of 2.7% among films, against a bar of 2% and 22% for predicting no change", "least_change_taken_as_resolved": "4%"}, "mean coordination number": {"bar": "missed, with an error in a change of 13% (15% among films), against a bar of 10% and 69% for predicting no change", "least_change_taken_as_resolved": "17%"}}}, "atoms_in_the_cell": {"Al": 20, "B": 13, "O": 62, "P": 5}, "density_g_per_cm3": 2.552, "youngs_modulus_gpa": 82.012, "mean_coordination": 3.921, "mean_bond_length_angstrom": 1.651, "formation_energy_ev_per_atom": -2.87, "bulk_modulus_gpa": 55.022, "shear_modulus_gpa": 32.763, "failures": [], "structure_from_the_learned_potential": {"cubic_cell_side_angstrom": 10.593, "positions_angstrom": {"Al": [[3.498, 6.698, 4.753], [4.293, 10.001, 6.322], [8.478, 9.632, 3.052], [2.79, 1.302, 10.132], [6.281, 7.295, 4.724], [7.007, 2.062, 4.797], [4.502, 7.633, 1.944], [0.923, 7.808, 5.047], [7.732, 3.492, 7.196], [4.171, 2.018, 5.645], [1.735, 6.187, 2.158], [0.129, 2.596, 7.688], [9.844, 5.585, 6.933], [2.764, 3.927, 0.955], [5.03, 4.463, 5.821], [5.648, 6.199, 7.736], [0.192, 4.709, 9.958], [8.512, 3.098, 1.982], [8.165, 10.314, 9.064], [2.501, 0.959, 3.75]], "B": [[9.45, 8.952, 0.349], [6.858, 1.047, 2.306], [9.828, 2.008, 10.222], [6.333, 9.691, 4.564], [10.526, 10.525, 4.579], [0.295, 10.29, 6.979], [2.86, 3.047, 7.702], [0.7, 9.843, 9.416], [6.346, 1.046, 7.45], [3.021, 3.982, 3.814], [1.187, 6.597, 7.75], [10.177, 7.733, 2.529], [2.866, 8.174, 7.249]], "O": [[0.401, 9.647, 5.699], [2.988, 2.65, 4.157], [4.806, 7.201, 3.646], [10.218, 8.12, 3.833], [4.388, 4.503, 0.429], [0.087, 6.697, 1.91], [2.702, 8.019, 5.845], [5.458, 9.044, 5.407], [4.479, 6.063, 9.067], [3.645, 4.86, 4.661], [2.508, 4.488, 2.656], [8.946, 4.415, 3.049], [8.785, 6.675, 7.837], [5.518, 1.16, 1.964], [2.271, 7.285, 8.115], [7.416, 2.159, 3.001], [9.63, 2.339, 0.926], [0.105, 9.081, 10.421], [6.382, 4.677, 7.069], [0.857, 0.562, 3.859], [6.53, 7.637, 8.144], [1.458, 4.995, 0.489], [0.514, 5.628, 8.45], [1.514, 0.244, 9.699], [8.411, 9.221, 7.623], [4.915, 6.347, 6.066], [7.585, 7.565, 5.916], [3.316, 0.143, 2.472], [6.571, 5.308, 9.78], [5.49, 2.959, 4.937], [9.367, 8.661, 1.784], [7.238, 1.844, 6.696], [2.956, 7.162, 1.474], [7.674, 3.284, 8.999], [9.359, 5.593, 5.201], [9.312, 0.987, 9.509], [9.495, 3.841, 7.222], [3.162, 2.396, 8.823], [1.629, 3.316, 7.216], [0.579, 6.754, 6.5], [7.289, 3.7, 0.864], [3.925, 3.363, 6.817], [0.476, 9.491, 8.068], [6.436, 0.416, 4.499], [7.038, 5.675, 4.174], [5.096, 0.908, 6.866], [1.9, 6.767, 3.942], [5.516, 6.74, 0.796], [5.122, 9.262, 1.721], [4.142, 0.271, 0.069], [3.634, 9.167, 7.675], [8.297, 9.144, 10.333], [9.216, 10.593, 4.308], [7.068, 8.791, 3.798], [2.515, 2.277, 0.92], [0.057, 2.929, 9.475], [3.337, 0.479, 5.268], [7.993, 3.558, 5.174], [9.047, 5.016, 10.257], [7.657, 0.08, 1.92], [0.022, 1.015, 6.964], [6.67, 0.446, 8.574]], "P": [[5.117, 5.676, 10.406], [7.86, 7.821, 7.385], [7.714, 4.283, 10.131], [8.328, 4.866, 4.373], [4.504, 0.035, 1.513]]}}, "structure_relaxed_by_dft": {"cubic_cell_side_angstrom": 10.593, "positions_angstrom": {"Al": [[3.502, 6.713, 4.752], [4.277, 10.009, 6.309], [8.48, 9.621, 3.049], [2.777, 1.327, 10.163], [6.284, 7.302, 4.72], [6.992, 2.072, 4.788], [4.512, 7.627, 1.931], [0.931, 7.814, 5.048], [7.733, 3.493, 7.179], [4.156, 2.028, 5.645], [1.746, 6.196, 2.147], [0.117, 2.582, 7.687], [9.848, 5.582, 6.924], [2.758, 3.917, 0.956], [5.02, 4.47, 5.833], [5.653, 6.201, 7.738], [0.185, 4.703, 9.954], [8.508, 3.095, 1.981], [8.165, 10.308, 9.063], [2.498, 0.976, 3.724]], "B": [[9.469, 8.953, 0.35], [6.855, 1.036, 2.308], [9.833, 1.995, 10.235], [6.329, 9.699, 4.555], [10.526, 10.52, 4.579], [0.292, 10.282, 6.979], [2.865, 3.059, 7.737], [0.715, 9.861, 9.413], [6.343, 1.047, 7.445], [3.016, 3.999, 3.818], [1.194, 6.585, 7.748], [10.184, 7.723, 2.532], [2.872, 8.177, 7.259]], "O": [[0.407, 9.639, 5.699], [2.98, 2.662, 4.156], [4.81, 7.205, 3.639], [10.219, 8.11, 3.839], [4.378, 4.487, 0.415], [0.086, 6.677, 1.914], [2.708, 8.022, 5.849], [5.454, 9.051, 5.406], [4.484, 6.067, 9.069], [3.626, 4.874, 4.685], [2.522, 4.508, 2.652], [8.926, 4.42, 3.043], [8.799, 6.685, 7.826], [5.515, 1.143, 1.953], [2.278, 7.275, 8.118], [7.41, 2.159, 2.998], [9.64, 2.334, 0.942], [0.134, 9.106, 10.437], [6.388, 4.688, 7.06], [0.86, 0.562, 3.86], [6.542, 7.633, 8.152], [1.456, 4.984, 0.482], [0.515, 5.615, 8.445], [1.511, 0.291, 9.665], [8.408, 9.222, 7.62], [4.912, 6.357, 6.072], [7.575, 7.569, 5.921], [3.337, 0.101, 2.499], [6.562, 5.285, 9.776], [5.477, 2.973, 4.94], [9.385, 8.66, 1.785], [7.233, 1.847, 6.68], [2.96, 7.177, 1.46], [7.676, 3.282, 8.978], [9.358, 5.587, 5.198], [9.309, 0.97, 9.529], [9.498, 3.837, 7.211], [3.17, 2.47, 8.898], [1.631, 3.278, 7.226], [0.587, 6.748, 6.493], [7.294, 3.675, 0.845], [3.927, 3.371, 6.837], [0.487, 9.483, 8.072], [6.423, 0.428, 4.478], [7.04, 5.688, 4.175], [5.083, 0.914, 6.862], [1.912, 6.789, 3.93], [5.52, 6.703, 0.806], [5.131, 9.251, 1.686], [4.113, 0.274, 0.081], [3.635, 9.177, 7.678], [8.319, 9.119, 10.317], [9.213, 10.581, 4.31], [7.069, 8.787, 3.795], [2.506, 2.26, 0.987], [0.051, 2.924, 9.474], [3.326, 0.49, 5.256], [7.977, 3.567, 5.171], [9.038, 5.008, 10.236], [7.663, 0.072, 1.924], [10.587, 1.003, 6.966], [6.676, 0.451, 8.57]], "P": [[5.113, 5.659, 10.402], [7.864, 7.822, 7.385], [7.71, 4.268, 10.116], [8.323, 4.87, 4.37], [4.502, 0.021, 1.513]]}}, "run_times": ["melt and quench on the learned potential PET-MAD-S 1.6 (with VASP's single points, to correct its pressure), 6 runs (100 atoms): 5,706 to 6,144 s each on 4 vCPUs (AMD EPYC).", "r²SCAN+rVV10 relaxation in VASP, 6 runs (100 atoms): 172 to 893 s each on 16 vCPUs (AMD EPYC, Intel Xeon).", "r²SCAN response to a field in VASP, 4 runs (100 atoms): 462 to 1,207 s each on 16 vCPUs (AMD EPYC, Intel Xeon).", "r²SCAN+rVV10 force constants in VASP, 4 runs (100 atoms): 312 to 633 s each on 16 vCPUs (AMD EPYC, Intel Xeon).", "r²SCAN+rVV10 elastic constants in VASP, 6 runs (100 atoms): 556 to 1,480 s each on 16 vCPUs (AMD EPYC, Intel Xeon).", "HSE06 levels in VASP, 4 runs (100 atoms): 106 to 156 s each on 16 vCPUs (AMD EPYC, Intel Xeon).", "r²SCAN optical spectrum in VASP, 4 runs (100 atoms): 340 to 713 s each on 16 vCPUs (AMD EPYC).", "r²SCAN response to a field in VASP (again, by damped steps, as the Born charges had missed their sum rule) (100 atoms): 1,550 s on 16 vCPUs (AMD EPYC)."]}